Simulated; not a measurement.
{"formula": "Nb9O21(PO4)", "space_group": "I-4", "property": "point defect", "of": {"defect": "W on Nb's site", "site": ["Nb", "2a", 0, 0, 0]}, "method": {"name": "r²SCAN supercell at one k-point, searched from several starting structures in PBEsol, relaxed in VASP, given its energies by single points in our DFT code, corrected for its size, and set against HSE06's band edges", "program": "VASP 6.6.1 for the supercells' structures, with our DFT code for their energies, our DFT code for the band edges and the permittivity, and pydefect 0.10.1 for the correction", "known_error": "Twenty donors' levels were 0.15 eV from measured ones on average, but the seven deeper than 0.1 eV were 0.4 off and the worst 1.4; formation energies were 0.5 eV off for Schottky and Frenkel pairs, nearly all in halides, and a like calculation of neutral oxygen vacancies was 0.8 eV off. All those tests but the oxygen vacancies' had VASP's energies for the supercells, and not our DFT code's. The cells weren't relaxed again in our DFT code, which would usually change the energies only slightly."}, "notes": ["Where W has a partly filled d or f shell, its levels are less sure, since r²SCAN misplaces such a shell.", "Each charge's spin was chosen at a k-point that splits degenerate levels, and in PBEsol unless another came close there, so a higher one may be the true one. Only the nearest neighbours are listed, so longer bonds may be left out. In such a compound of Nb, HSE06's gap may be too wide as well as too narrow, and the levels' depths err with it. The edges' error also passes into the formation energies of charged states, and of those with a shallow or localised carrier.", "Spin–orbit coupling is left out, though it is strong in the 5d shell of W, so any level or spin that involves that shell is less sure.", "The remaining notes are on the crystal's structure and ground state.", "The gap in r²SCAN is typically 20 to 30% too narrow, by our tests."], "caution": "Some of these results are doubtful; see the notes after them.", "values": {"host_band_gap_eV": 3.69, "stable_charges": null, "transition_levels": [{"charges": "+1/0", "above_valence_band_eV": null, "below_conduction_band_eV": null}], "formation_energy_with_fermi_level_at_valence_band_top_eV": {"+1": -3.24, "0": null}, "formation_energy_with_fermi_level_in_mid_gap_eV": -1.39, "growth_for_these_energies": {"favours_the_defect": "most", "chemical_potentials_from_elements_at_0_K_eV": {"W": -0.06, "Nb": -2.34}, "in_equilibrium_with": ["solid NbO(PO₄) from the Materials Project", "solid WO₂ from the Materials Project", "solid W₁₈O₄₉ from the Materials Project"]}, "unpaired_electrons": {"+1": 0, "0": 1}}, "structure": {"cell": {"a": 15.671, "c": 3.823}, "sites": [["Nb", "2a", 0, 0, 0], ["Nb", "8g", 0.1093, 0.2181, -0.0068], ["Nb", "8g", 0.1131, 0.6709, -0.0036], ["P", "2c", 0, 0.5, 0.25], ["O", "2b", 0, 0, 0.5], ["O", "8g", 0.0106, 0.7198, -0.0097], ["O", "8g", 0.0508, 0.4352, 0.469], ["O", "8g", 0.053, 0.116, -0.0023], ["O", "8g", 0.1128, 0.252, 0.4912], ["O", "8g", 0.1554, 0.3553, -0.0095], ["O", "8g", 0.1753, 0.7799, 0.0175]], "relaxed_in": "r²SCAN", "starting_structure": "a measured one from the Crystallography Open Database"}, "ground_state": {"method": "r²SCAN", "program": "our DFT code", "energy_above_hull_meV_per_atom": 0, "magnetic_order": "none"}, "notes_on_the_results": {"notes": ["By its imaginary polar vibration the perfect crystal would distort at 0 K, and these numbers are for the undistorted form.", "Charges from +1 to −1 were calculated, in a supercell of 105 atoms whose images lie 11.5 Å apart. There, at one mean-value k-point, away from Γ, VASP relaxed 13 defect structures with PBEsol, and then, with r²SCAN, the best at each charge that the defect held. A relaxation stops, often at its first step in the second functional, once it is predicted to gain under 4 meV more in the first or 8 meV in the second, and that gain is counted. One that runs out of steps may have up to 50 meV left. The size correction (after Kumagai and Oba) uses a static permittivity taken as 49 to over 200 by axis. In our DFT code's perturbation theory with r²SCAN a polar vibration is imaginary, at 150i cm⁻¹, so the crystal has no static permittivity of its own, and that vibration is taken as real and very soft. Of three sites it is on the one that is lowest at a charge of +1, by 0.12 and 0.25 eV in PBEsol. Its other charges were started only there, and on another site its levels may differ.", "Aligned by the mean electrostatic potential, HSE06's valence-band top lies 0.72 eV below r²SCAN's, and its conduction-band bottom 0.31 eV above r²SCAN's, whose gap is 2.65 eV with the supercell's settings. Unless it is said below, a deep level stays put while those edges move, so its depth changes by that edge's shift.", "The formation energies and levels are from single points in our DFT code with r²SCAN, at the same k-point, on the structures that VASP relaxed: the perfect cell's and the defect's at charges of +1, 0 and −1, and also as the trapped electron distorts it. The elements' energies are our DFT code's too, as the chemical potentials are. The structures, the spins, the orbitals that decide which states count and the relaxation that follows a capture are VASP's. So are r²SCAN's own gap and band edges above.", "At a charge of +1, it has 6 O at 1.76 to 1.93 Å, where Nb had 6 O at 1.91 to 2.00 Å. At a charge of −1, it has 6 O at 1.77 to 1.95 Å, where Nb had 6 O at 1.91 to 2.00 Å. At a charge of 0 the defect has the localised electron. 44% of its orbital is on one W, with 32% in all on four Nb nearby. The W's 6 bonds to O, of 1.76 to 1.93 Å, change by between −0.17 and +0.18 Å. The W moves 0.22 Å relative to those neighbours.", "The following capture's numbers are only for information, and aren't settled, since the energy of one of its two charges isn't. At a charge of 0 the defect can capture a hole from the valence-band top, which frees 2.97 eV. The atoms then move, by 6.2 amu^½ Å in mass-weighted distance, and give 0.56 eV to phonons, so the emission peaks at 2.41 eV. Of that relaxation, 0.32 eV is the correction for the cell's size, mostly for the ions' polarisation beyond it. The motion and its forces are only those within the cell. By the forces that set off that motion, the phonons' mean energy is 103 meV, and so the Huang–Rhys factor is 5.4. That makes the band 0.57 eV wide at half its height in the cold, and 0.58 eV at 300 K. The two states' parabolas cross 2.6 eV up, which is the classical barrier to capture without light. Any error in HSE06's gap passes into these energies.", "At a charge of 0 the electron is loosely trapped. In our tests such ones came out up to 1.1 eV deeper than in HSE06, so that charge's energy and levels aren't settled. The energy at a charge of −1 turns on whether one of its orbitals shifts with a band edge from r²SCAN to HSE06, so neither that nor its levels are settled. Whether a charge more negative than 0 is stable isn't known, since that turns on an energy that this method can't give.", "These numbers aren't settled, and are only for information. The charges that came out stable are +1, 0 and −1. With the Fermi level at the valence-band top, the formation energy came out at −0.27 eV at a charge of 0 and 3.26 eV at −1. A localised carrier's energy is from an orbital of the distorted cell without it, and moves with its band edge from r²SCAN to HSE06. Counted from the valence-band top, the runs put the level (+1/0) at 2.97 eV and the level (0/−1) at 3.53 eV.", "O₂ is taken as no richer than at 1000 K and 1 bar, and all else is at 0 K. With the Fermi level less than 3.24 eV above the valence-band top its energy is below zero, so it would form until it had pushed the Fermi level back.", "Another form of this crystal is 1 meV per atom lower, so this one may be unstable to a distortion that this supercell can't hold."]}, "run_times": {"this_property": ["Our DFT code, r²SCAN single point (35 atoms, 24 k-points): 21 s on 4 vCPUs (AMD EPYC).", "Our DFT code, HSE06 single point with band energies (35 atoms, 24 k-points, bands at 4 k-points): 5.2 min on 16 vCPUs (AMD EPYC).", "Our DFT code, r²SCAN single point with band energies (35 atoms, 40 k-points, bands at 4 k-points): 15 s on 16 vCPUs (AMD EPYC).", "Our DFT code, r²SCAN DFPT Γ-point phonons, permittivity and Born charges with their ground state (35 atoms, 40 k-points, further k-points of its own for the field's response): 3.6 min on 16 vCPUs (AMD EPYC).", "pydefect, finite-size charge corrections, 23 runs: 2 to 5 s each on 4 vCPUs, summing to 92 s.", "Our DFT code, r²SCAN single point, 5 runs (105 atoms, 1 k-point): from 57 s to 94 s (both of those: charged cell) on 4 vCPUs (Intel Xeon), summing to 6.6 min.", "Our DFT code, r²SCAN single point with band energies (35 atoms, 40 k-points, bands at 13 k-points): 67 s on 4 vCPUs (Intel Xeon).", "Its runs, timed or not, include those on the perfect crystal, and any on an element, but not those behind its hull of competing phases."]}}